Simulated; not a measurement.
{"title": "H* + H* → H₂(g), at neighbouring atoms of two dimers in one row (Si–H and Si–H) on H-covered Si(001)-2×1, with one C atom as the first atom's partner in its dimer", "sort": "recombinative desorption", "process": "epitaxy on Si from the vapour, or its doping, pretreatment or contamination", "equation": "H* + H* → H₂(g)", "surface": "H-covered Si(001)-2×1, with one C atom as the first atom's partner in its dimer: rows of dimers, eight to a cell. Each dangling bond bears H. The site is neighbouring atoms of two dimers in one row (Si and Si), which each bear H. In the equation, * marks a group on the surface.", "series": [{"series": "recombinative desorption, as a guest atom changes (reaction: H* + H* → H₂(g); crystal: Si; face: (001)-2×1; cover of the other sites: H; at neighbouring atoms of two dimers in one row (Si–H and Si–H))", "what_changes": "a guest atom", "here": "with one C atom as the first atom's partner in its dimer"}, {"series": "recombinative desorption, as the cover of the other sites changes (reaction: H* + H* → H₂(g); crystal: Si; face: (001)-2×1; a guest atom: with one C atom as the first atom's partner in its dimer; at neighbouring atoms of two dimers in one row (Si–H and Si–H))", "what_changes": "the cover of the other sites", "here": "H"}, {"series": "recombinative desorption, as the reaction changes (crystal: Si; face: (001)-2×1; cover of the other sites: H; site: neighbouring atoms of two dimers in one row; a guest atom: with one C atom as the first atom's partner in its dimer)", "what_changes": "the reaction", "here": "H* + H* → H₂(g), at neighbouring atoms of two dimers in one row (Si–H and Si–H)"}, {"series": "recombinative desorption, as the crystal changes (reaction: H* + H* → H₂(g); face: (001)-2×1; cover of the other sites: H; site: neighbouring atoms of two dimers in one row; a guest atom: with one C atom as the first atom's partner in its dimer)", "what_changes": "the crystal", "here": "Si, at neighbouring atoms of two dimers in one row (Si–H and Si–H)"}], "method": {"slab": "The slab has 7 atomic layers, and was built at the bulk's r²SCAN+rVV10 lattice constants. Its lowest two layers are held, as is the underside's ending of H. The top's reconstruction and cover were chosen, and weren't tested against others. For this record DFT relaxed all but the 64 held atoms of the slab's 160 (Si₁₁₁CH₄₈), in a periodic cell of 15.37 by 15.37 Å at 90° (2.36 nm²) that is 25 Å high.", "dft": "Plane-wave PAW DFT in our DFT code, with a cutoff of 510 eV (around which the plane waves fade out), the single k-point (0.25, 0.25), Gaussian smearing of 0.02 eV and a dipole correction. Each gas is one molecule in a box, at the same cutoff. Structures were converged on r²SCAN+rVV10's own forces, to 0.03 eV/Å unless a doubt says otherwise, by our optimiser, in which a learned potential only chooses the next point. Each energy is then a single point with a search for lower electronic states, magnetic ones included. The values in HSE06-D3(BJ), rev-vdW-DF2 and RPBE are such single points on r²SCAN+rVV10's structures, and not those methods' own minima or saddles. RPBE has no dispersion term, so can put a state that dispersion binds, as it does a large adsorbed molecule, far too high.", "search": "Paths were searched with the potential PET-MAD (PET-MAD-S 1.6, learned from r²SCAN without spin), with D3(BJ) added. From 1 choice of reacting atoms it relaxed 95 poses with the bonds half made, tried to climb from 1 of them to saddles, and drove the bonds from 10 other starts, and found 11 paths, repeats included. One of the lowest paths was then tried in DFT. Each saddle has a negative curvature in DFT, and was followed down on both sides. A lower path, or another reaction altogether, may exist.", "zero_point_terms": "They are harmonic, from the vibrations of 11 atoms at and around the reacting bonds, with all the others held. Each is for r²SCAN+rVV10's own states, and needn't suit a method whose value is between others."}, "known_errors": ["This sort of step missed our check against measurements. Against 6 measured barriers to the desorption of H₂ from Si, Ge and diamond, and of HCl and HBr from Ge, with zero-point terms added and the lowest of our mechanisms for each, r²SCAN+rVV10 was off by 0.33 eV on average (15% of their mean size), and too high in 4. On the same structures the error was 0.34 eV (15%) in HSE06-D3(BJ), 0.43 eV (19%) in rev-vdW-DF2, 0.49 eV (21%) in RPBE. Of 8 differences over 0.3 eV between those cases, r²SCAN+rVV10 had the right sign in 8, and was off by 0.63 eV (39%) on average. Most of the references rest on desorption peaks with an assumed prefactor, and are uncertain by about 15%. The largest misses, on diamond, are each for one mechanism. ", "In 94 random steps of this kind, a second search with two to four times the tries found a path more than 0.1 eV lower, or one with no barrier, in 6, where barriers averaged 1.0 eV. Six slower ones hadn't ended, and neither search can find a mechanism that wasn't among its routes.", "On our structures, mostly of non-metals, VASP's single points repeated 133 of r²SCAN+rVV10's barriers to 0.008 eV on average (1% of their mean size), and 159 reaction energies to 0.012 eV (1%). A finer k-mesh moved such values by under 0.01 eV on average (under 1%), and by 0.17 eV at most.", "Energies are electronic ones, extrapolated to no smearing, with no zero-point, thermal or entropy terms and no spin–orbit coupling. They hold for this slab and coverage, and the slab's size wasn't varied for this case."], "reacting_bonds": {"site_and_mechanism": "the two groups join and leave", "bonds_to_form": ["H159–H160"], "bonds_to_break": ["Si11–H159", "Si15–H160"]}, "outcome": "One saddle was found on the path.", "values": [{"quantity": "barrier", "definition": "The energy of the saddle less that of the surface before the step.", "eV": {"r²SCAN+rVV10": 2.4, "HSE06-D3(BJ)": 2.4, "rev-vdW-DF2": 2.14, "RPBE": 2.18}, "agreement": "The slab's 3 methods with dispersion span 0.26 eV, or 11% of r²SCAN+rVV10's value.", "zero_point_term_to_add_eV": {"r²SCAN+rVV10": -0.11}}, {"quantity": "reverse barrier", "definition": "The energy of the saddle less that of the path's end.", "eV": {"r²SCAN+rVV10": 0.05, "HSE06-D3(BJ)": 0.05, "rev-vdW-DF2": -0.1, "RPBE": 0.01}, "agreement": "The slab's 3 methods with dispersion disagree on the sign, and span 0.15 eV.", "zero_point_term_to_add_eV": {"r²SCAN+rVV10": 0.03}}, {"quantity": "largest rise", "definition": "Each method's own largest rise from one state to a later one, between the reactants and the products, among the states that it calculated. In r²SCAN+rVV10 it's from the surface before the step to the saddle.", "eV": {"r²SCAN+rVV10": 2.4, "HSE06-D3(BJ)": 2.43, "rev-vdW-DF2": 2.31, "RPBE": 2.18}, "agreement": "The slab's 3 methods with dispersion span 0.12 eV, or 5% of r²SCAN+rVV10's value.", "zero_point_term_to_add_eV": {"r²SCAN+rVV10": -0.11}}, {"quantity": "reaction energy", "definition": "The energy of the products apart less that of the surface before the step. It's negative where the step releases energy. The surface after is the lowest of 3 relaxed forms.", "eV": {"r²SCAN+rVV10": 2.39, "HSE06-D3(BJ)": 2.43, "rev-vdW-DF2": 2.31, "RPBE": 2.15}, "agreement": "The slab's 3 methods with dispersion agree on the sign, and span 0.12 eV, or 5% of r²SCAN+rVV10's value. RPBE, without dispersion, has the same sign as r²SCAN+rVV10.", "zero_point_term_to_add_eV": {"r²SCAN+rVV10": -0.17}}, {"quantity": "reaction energy before anything leaves", "definition": "The energy of the path's end less that of the surface before the step.", "eV": {"r²SCAN+rVV10": 2.34, "HSE06-D3(BJ)": 2.35, "rev-vdW-DF2": 2.24, "RPBE": 2.17}, "agreement": "The slab's 3 methods with dispersion agree on the sign, and span 0.11 eV, or 5% of r²SCAN+rVV10's value. RPBE, without dispersion, has the same sign as r²SCAN+rVV10.", "zero_point_term_to_add_eV": {"r²SCAN+rVV10": -0.13}}, {"quantity": "desorption energy of what leaves", "definition": "The energy of the products apart less that of the path's end. It includes the surface's relaxation afterwards, and no barrier to it was searched for.", "eV": {"r²SCAN+rVV10": 0.04, "HSE06-D3(BJ)": 0.07, "rev-vdW-DF2": 0.07, "RPBE": -0.02}, "agreement": "The slab's 3 methods with dispersion agree on the sign, and span 0.03 eV.", "zero_point_term_to_add_eV": {"r²SCAN+rVV10": -0.04}}], "rate_constants": {"about": "log₁₀ of rates in s⁻¹ over one saddle at one site, by harmonic transition-state theory. Each takes its method's energies, and r²SCAN+rVV10's quantum vibrations of the atoms that the zero-point terms cover, with those under 50 cm⁻¹ raised to that. The spread is that of the methods with dispersion. It isn't the whole error, since tunnelling, other paths, anharmonic motion and the other atoms' entropy are left out. None is given where a barrier is too low for the theory, or from a molecule that the method binds by under 3kT. They haven't been checked against measurements, and aren't rates of growth or etching.", "tables": [{"of": "From the surface before the step over the saddle.", "rates": [{"celsius": 400, "log10_per_second": {"r²SCAN+rVV10": -3.4, "HSE06-D3(BJ)": -3.5, "rev-vdW-DF2": -1.5, "RPBE": -1.8}, "spread_in_decades": 2.0}, {"celsius": 600, "log10_per_second": {"r²SCAN+rVV10": 0.6, "HSE06-D3(BJ)": 0.6, "rev-vdW-DF2": 2.1, "RPBE": 1.9}, "spread_in_decades": 1.5}, {"celsius": 800, "log10_per_second": {"r²SCAN+rVV10": 3.2, "HSE06-D3(BJ)": 3.2, "rev-vdW-DF2": 4.4, "RPBE": 4.2}, "spread_in_decades": 1.2}, {"celsius": 1000, "log10_per_second": {"r²SCAN+rVV10": 5.0, "HSE06-D3(BJ)": 5.0, "rev-vdW-DF2": 6.0, "RPBE": 5.8}, "spread_in_decades": 1.0}]}]}, "notes": ["HSE06-D3(BJ)'s values are less sure, since the program warned of the saddle (dispersion reference change)."], "states": {"about": "All of these are r²SCAN+rVV10's, unless a key names another method. An atom's number is its place in the cell, and a bonded neighbour is any atom within about 1.3 times the sum of the covalent radii, which at a saddle can be a mere contact. Energies count from the surface before the step, with any arriving gas far away. An imaginary wavenumber is from DFT's curvature along a direction that the optimiser's model gave, so its size is a lower limit. Stiff vibrations are the harmonic ones above 1300 cm⁻¹, of the atoms around the reacting bonds alone. Bader's charges are left out where their basins were doubtful, and on a slab with covalent bonds between like atoms, where their signs can mislead. Löwdin's are on another scale, and are too positive by the electrons that their orbitals miss, as their mean shows. Atoms' moments are Hirshfeld's. A slab's gap and edges are those of the whole thin slab at its k-points, surface states and underside included, so they aren't the material's own. Those points omit Γ, so they can overstate even the slab's gap, and serve only to compare states. Where a molecule has no bound empty level, its LUMO is a state of its box. The dipole is the whole cell's, and is positive where its positive end is on top.", "in_order": [{"state": "the surface before the step", "is": "a minimum", "energy_eV": 0.0, "lengths_Å": {"H159–H160": 3.85, "Si11–H159": 1.49, "Si15–H160": 1.49}, "stiff_vibrations_per_cm": [2147, 2157, 2159, 3011], "bonded_neighbours_Å": {"Si11": "H159 1.49, C12 1.98, Si27 2.38, Si23 2.38", "Si15": "H160 1.49, Si27 2.35, Si31 2.36, Si16 2.41", "H159": "Si11 1.49", "H160": "Si15 1.49"}, "loewdin_charges_e": {"Si11": 0.44, "Si15": 0.15, "H159": -0.06, "H160": -0.04, "mean of all atoms": 0.04}, "gap_eV": {"r²SCAN+rVV10": 1.91, "HSE06-D3(BJ)": 2.37}, "band_edges_from_the_vacuum_eV": {"r²SCAN+rVV10": {"highest_filled": -5.32, "lowest_empty": -3.41}, "HSE06-D3(BJ)": {"highest_filled": -5.57, "lowest_empty": -3.2}}, "dipole_e_Å": 0.26}, {"state": "the path's start", "is": "a minimum", "energy_eV": 0.0, "lengths_Å": {"H159–H160": 3.84, "Si11–H159": 1.49, "Si15–H160": 1.49}}, {"state": "the saddle", "is": "a saddle", "energy_eV": 2.4, "lengths_Å": {"H159–H160": 0.8, "Si11–H159": 2.31, "Si15–H160": 2.32}, "angles_deg": {"Si11–H159–H160": 132, "Si15–H160–H159": 127}, "imaginary_wavenumber_per_cm": 285, "stiff_vibrations_per_cm": [2147, 3006, 3265], "bonded_neighbours_Å": {"Si11": "C12 1.98, Si27 2.35, Si23 2.37", "Si15": "Si27 2.33, Si31 2.37, Si16 2.40", "H159": "H160 0.80", "H160": "H159 0.80"}, "loewdin_charges_e": {"Si11": 0.33, "Si15": -0.02, "H159": 0.0, "H160": 0.02, "mean of all atoms": 0.04}, "moments_muB": {"cell": 0.0, "Si15": 0.3, "Si11": -0.29}, "gap_eV": {"r²SCAN+rVV10": 1.16, "HSE06-D3(BJ)": 1.44}, "dipole_e_Å": 0.23}, {"state": "the path's end", "is": "a minimum", "energy_eV": 2.34, "lengths_Å": {"H159–H160": 0.75, "Si11–H159": 3.09, "Si15–H160": 3.3}, "stiff_vibrations_per_cm": [2149, 3006, 4345], "bonded_neighbours_Å": {"Si11": "C12 1.98, Si27 2.36, Si23 2.36", "Si15": "Si27 2.33, Si31 2.35, Si16 2.40", "H159": "H160 0.75", "H160": "H159 0.75"}, "loewdin_charges_e": {"Si11": 0.29, "Si15": 0.01, "H159": 0.03, "H160": 0.04, "mean of all atoms": 0.04}, "moments_muB": {"cell": 0.0, "Si15": 0.55, "Si11": -0.53}, "gap_eV": {"r²SCAN+rVV10": 1.12, "HSE06-D3(BJ)": 1.42}, "dipole_e_Å": 0.25}, {"state": "the surface after the step", "is": "a minimum", "stiff_vibrations_per_cm": [2148, 3005], "bonded_neighbours_Å": {"Si11": "C12 1.98, Si23 2.36, Si27 2.36", "Si15": "Si27 2.33, Si31 2.35, Si16 2.40"}, "loewdin_charges_e": {"Si11": 0.29, "Si15": 0.02, "mean of all atoms": 0.04}, "moments_muB": {"cell": 0.0, "Si15": 0.57, "Si11": -0.56}, "gap_eV": {"r²SCAN+rVV10": 1.13, "HSE06-D3(BJ)": 1.43}, "band_edges_from_the_vacuum_eV": {"r²SCAN+rVV10": {"highest_filled": -4.99, "lowest_empty": -3.86}, "HSE06-D3(BJ)": {"highest_filled": -5.15, "lowest_empty": -3.72}}, "dipole_e_Å": 0.24}, {"state": "the leaving gas", "is": "a molecule of H₂", "lengths_Å": {"H159–H160": 0.74}, "stiff_vibrations_per_cm": [4433], "bonded_neighbours_Å": {"H159": "H160 0.74", "H160": "H159 0.74"}, "loewdin_charges_e": {"H159": 0.04, "H160": 0.04, "mean of all atoms": 0.04}, "homo_lumo_gap_eV": {"r²SCAN+rVV10": 10.91, "HSE06-D3(BJ)": 11.49}}]}, "structures": {"about": "Positions in Å of the reacting groups and the atoms that hold them, with the vacuum along +z. The slab is periodic in its plane, so two bonded atoms may be printed a cell apart. The minima and saddles are r²SCAN+rVV10's.", "the path's start": "Si11 8.81 7.69 14.81; C12 10.78 7.69 14.58; Si15 8.42 11.50 14.98; Si16 10.82 11.39 14.97; Si23 7.85 5.79 13.75; Si27 7.85 9.58 13.75; Si31 7.81 13.44 13.78; H159 8.57 7.69 16.29; H160 7.88 11.47 16.37", "the saddle": "Si11 8.81 7.73 14.70; C12 10.78 7.70 14.58; Si15 8.42 11.47 15.00; Si16 10.82 11.38 14.96; Si23 7.84 5.78 13.76; Si27 7.83 9.62 13.71; Si31 7.80 13.43 13.81; H159 8.58 9.07 16.57; H160 8.47 9.86 16.66", "the path's end": "Si11 8.81 7.68 14.74; C12 10.79 7.68 14.58; Si15 8.43 11.52 14.95; Si16 10.83 11.39 14.97; Si23 7.84 5.78 13.74; Si27 7.82 9.60 13.78; Si31 7.80 13.46 13.77; H159 9.08 9.03 17.52; H160 9.12 9.76 17.64"}, "run_times": ["relaxations with the learned potential PET-MAD and D3(BJ) (160 atoms): 51 s on 8 vCPUs (AMD EPYC).", "search for the step's paths with the learned potential PET-MAD and D3(BJ) (160 atoms): 778 s on 16 vCPUs (AMD EPYC).", "r²SCAN+rVV10 relaxation in our DFT code, with the learned potential PET-MAD choosing the steps, 4 runs (158 to 160 atoms): 56 to 169 s each on 16 vCPUs (AMD EPYC).", "r²SCAN+rVV10 single point in our DFT code, with a search for lower electronic states, 8 runs (158 to 160 atoms): 88 to 306 s each on 16 vCPUs (AMD EPYC, Intel Xeon).", "r²SCAN+rVV10 search for saddles and their ends in our DFT code, with the learned potential PET-MAD choosing the steps (160 atoms): 946 s on 16 vCPUs (AMD EPYC).", "r²SCAN+rVV10 relaxation of a molecule in our DFT code, with the learned potential PET-MAD choosing the steps (2 atoms): 10 s on 8 vCPUs (AMD EPYC).", "r²SCAN+rVV10 single point of a molecule in our DFT code, with a search for lower electronic states (2 atoms): 21 s on 8 vCPUs (Intel Xeon).", "rev-vdW-DF2 single point of a molecule in our DFT code, with a search for lower electronic states (2 atoms): 8 s on 8 vCPUs (AMD EPYC).", "RPBE single point of a molecule in our DFT code, with a search for lower electronic states (2 atoms): 5 s on 8 vCPUs (AMD EPYC).", "HSE06-D3(BJ) single point of a molecule in our DFT code, with a search for lower electronic states (2 atoms): 8 s on 8 vCPUs (AMD EPYC).", "rev-vdW-DF2 single point in our DFT code, with a search for lower electronic states (160 atoms): 61 s on 16 vCPUs (AMD EPYC).", "RPBE single point in our DFT code, with a search for lower electronic states (160 atoms): 46 s on 16 vCPUs (AMD EPYC).", "HSE06-D3(BJ) single point in our DFT code, with a search for lower electronic states (160 atoms): 23 s on one H200.", "rev-vdW-DF2 single points on 3 structures in our DFT code, with a search for lower electronic states (160 atoms): 391 s on 16 vCPUs (AMD EPYC).", "RPBE single points on 3 structures in our DFT code, with a search for lower electronic states (160 atoms): 410 s on 16 vCPUs (AMD EPYC).", "HSE06-D3(BJ) single points on 3 structures in our DFT code, with a search for lower electronic states (160 atoms): 72 s on one H200.", "r²SCAN+rVV10 force constants by finite differences in our DFT code, 4 runs (158 to 160 atoms): 683 to 4,927 s each on 16 vCPUs (AMD EPYC, Intel Xeon).", "r²SCAN+rVV10 force constants by finite differences in our DFT code (2 atoms): 17 s on 8 vCPUs (AMD EPYC)."]}